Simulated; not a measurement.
{"formula": "Ag2B2SeS3", "space_group": "C2", "property": "point defect", "of": {"defect": "S vacancy", "site": ["S", "4c", 0.2593, 0.2235, 0.3529]}, "method": {"name": "r²SCAN supercell at one k-point, searched from several starting structures in PBEsol, corrected for its size, and set against HSE06's band edges", "program": "VASP 6.6.1, with our DFT code for the band edges and the permittivity, and pydefect 0.10.1 for the correction", "known_error": "Seven anion vacancies' levels were 0.6 eV from measured ones on average; formation energies were 0.5 eV off for Schottky and Frenkel pairs, nearly all in halides, and a like calculation of neutral oxygen vacancies was 0.8 eV off."}, "notes": ["The remaining notes are on the crystal's structure and ground state.", "r²SCAN puts Cu's and Ag's filled d levels too high, so such a compound's gap is typically 0.6 to 1.1 eV too narrow, and can close."], "caution": "Some of these results are doubtful; see the notes after them.", "values": {"host_band_gap_eV": 2.75, "stable_charges": [2, 0, -1, -2], "transition_levels": [{"charges": "+2/0", "above_valence_band_eV": 0.83, "below_conduction_band_eV": 1.91}, {"charges": "0/-1", "above_valence_band_eV": 2.01, "below_conduction_band_eV": 0.73}, {"charges": "-1/-2", "above_valence_band_eV": 2.3, "below_conduction_band_eV": 0.44}], "formation_energy_with_fermi_level_at_valence_band_top_eV": {"+2": -0.09, "+1": 1.12, "0": 1.58, "-1": 3.59, "-2": 5.89}, "formation_energy_with_fermi_level_in_mid_gap_eV": 1.58, "growth_for_these_energies": {"favours_the_defect": "most", "chemical_potentials_from_elements_at_0_K_eV": {"S": -0.58}, "in_equilibrium_with": ["the phases into which the crystal would decompose, in its place", "solid B₂S₃ from our own calculations", "solid BS from our own calculations"]}, "opposite_growth": {"chemical_potentials_from_elements_at_0_K_eV": {"S": -0.25}, "in_equilibrium_with": ["the phases into which the crystal would decompose, in its place", "solid B₂S₃ from our own calculations", "solid BS₂"], "adds_to_formation_energy_eV": 0.33}, "unpaired_electrons": {"+2": 0, "0": 0, "-1": 1, "-2": 0}, "capture_of_a_carrier": {"charge_before": 2, "captures": "electron", "zero_phonon_line_eV": 1.54, "relaxation_energy_eV": 0.34, "mean_phonon_energy_meV": 28, "huang_rhys_factor": null, "classical_barrier_to_nonradiative_capture_eV": 1.03, "emission_peak_if_radiative_eV": 1.19, "emission_width_at_300_K_eV": 0.33}}, "structure": {"cell": {"a": 10.075, "b": 5.472, "c": 5.699, "beta": 121.21}, "sites": [["Ag", "4c", 0.1391, 0, 0.8991], ["B", "4c", 0.1289, 0.463, 0.3893], ["Se", "2a", 0, 0.6348, 0], ["S", "2b", 0, 0.296, 0.5], ["S", "4c", 0.2593, 0.2235, 0.3529]], "relaxed_in": "r²SCAN", "starting_structure": "a guess, made by putting other elements into a known structure and scaling its cell"}, "ground_state": {"method": "r²SCAN", "program": "our DFT code", "energy_above_hull_meV_per_atom": 83, "magnetic_order": "none"}, "notes_on_the_results": {"notes": ["Charges from +2 to −2 were calculated, in a supercell of 48 atoms whose images lie 9.8 Å apart. There, at one mean-value k-point, away from Γ, VASP relaxed 15 defect structures with PBEsol, and then, with r²SCAN, the best at each charge that the defect held. A relaxation stops, often at its first step in the second functional, once it is predicted to gain under 4 meV more in the first or 8 meV in the second, and that gain is counted. One that runs out of steps may have up to 50 meV left. The size correction (after Kumagai and Oba) uses a static permittivity of 9.3 to 10.5 by axis. Of two sites it is on the one that is lowest at a charge of +2, by 0.39 eV in PBEsol. Its other charges were started only there, and on another site its levels may differ.", "Aligned by the mean electrostatic potential, HSE06's valence-band top lies 0.46 eV below r²SCAN's, and its conduction-band bottom 0.12 eV above r²SCAN's, whose gap is 2.17 eV with the supercell's settings. Unless it is said below, a deep level stays put while those edges move, so its depth changes by that edge's shift.", "The level (+2/0) takes more than one electron at once (negative U), and there the charge +1 lies 0.37 eV higher.", "At a charge of +2, its 2 nearest B (at first 1.94 Å away) move about 0.8 Å outwards. At a charge of 0, one Ag atom nearby moves 2.3 Å, into the empty site, and then has 2 B at 2.21 to 2.25 Å and 1 Ag at 2.86 Å. At a charge of −1, with one unpaired electron and 62% of the atoms' spin on two B and one Ag, one Ag atom nearby moves 2.3 Å, into the empty site, and then has 2 B at 2.21 Å and 2 Ag at 2.78 to 3.15 Å. At a charge of −2, one Ag atom nearby moves 2.6 Å, into the empty site, and then has 2 B at 2.13 Å and 2 Ag at 2.70 to 3.03 Å.", "These energies put the crystal 83 meV per atom above its competing phases of other formulas, so it is taken as level with them, which narrows the chemical potentials' range or fixes them.", "At a charge of +2 the defect can capture an electron from the conduction-band bottom, which frees 1.54 eV. The atoms then move, by 7.8 amu^½ Å in mass-weighted distance, and give 0.34 eV to phonons, so the emission peaks at 1.19 eV. By the forces that set off that motion, the phonons' mean energy is 28 meV, and so the Huang–Rhys factor is 12. That makes the band 0.23 eV wide at half its height in the cold, and 0.33 eV at 300 K. The two states' parabolas cross 1.0 eV up, which is the classical barrier to capture without light. Any error in HSE06's gap passes into these energies. This capture is at the level (+2/+1), 1.21 eV above the valence-band top and 1.54 eV below the conduction-band bottom. That isn't among the levels above, since the state at a charge of +1 misses being stable by 0.37 eV where it comes nearest. In that state, with one unpaired electron and 53% of the atoms' spin on one B and one Ag, one B atom nearby moves 1.0 Å away from the site, and then has 2 S at 1.83 to 1.86 Å and 1 Se at 2.02 Å, while one other B atom moves 0.9 Å away from the site. Stiff modes rule the phonons' mean energy, and far softer ones the atoms' motion, so that Huang–Rhys factor can't be trusted. In our tests in GaN, this method's emission peaks were 0.15 to 0.9 eV too low.", "At a charge of −2 at least one starting structure didn't settle, or rearranged the whole cell, and is left out.", "With the Fermi level less than 0.04 eV above the valence-band top its energy is below zero, so it would form until it had pushed the Fermi level back. No growth is in equilibrium with so unstable a crystal. Its own atoms' chemical potentials are on average 0.08 eV higher than those that are used, and one element's may be many times that, which would shift the formation energies, but not the levels.", "At a charge of 0, −1 and −2 it has in effect become Ag on S's site beside a vacancy of Ag. No barrier to that change was calculated, so a plain vacancy may persist, with other levels. Only the nearest neighbours are listed, so longer bonds may be left out. HSE06 often makes so wide a gap too narrow, by a few tenths of an eV or, in the widest, by over 2 eV, so levels may lie further from one edge or both than is given, and one just inside the true gap may be missed. The edges' error also passes into the formation energies of charged states, and of those with a shallow or localised carrier."]}, "run_times": {"this_property": ["Our DFT code, r²SCAN single point (8 atoms, 72 k-points): 8 s on 4 vCPUs (Intel Xeon).", "Our DFT code, HSE06 single point with band energies (8 atoms, 75 k-points, bands at 6 k-points): 50 s on 16 vCPUs (Intel Xeon).", "Our DFT code, r²SCAN single point with band energies (8 atoms, 135 k-points, bands at 4 k-points): 12 s on 4 vCPUs (Intel Xeon).", "Our DFT code, r²SCAN DFPT Γ-point phonons, permittivity and Born charges with their ground state (8 atoms, 120 k-points, further k-points of its own for the field's response): 37 s on 16 vCPUs (AMD EPYC).", "pydefect, finite-size charge corrections, 18 runs: 1 to 4 s each on 4 vCPUs, summing to 39 s.", "Its runs, timed or not, include those on the perfect crystal, and any on an element, but not those behind its hull of competing phases."]}}